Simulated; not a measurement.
{"formula": "K4OsO5", "space_group": "C2", "property": "band gap", "method": {"name": "HSE06, without phonons or spin–orbit coupling", "program": "dft", "known_error": "In our one test on a magnet of a 4d or 5d metal HSE06's gap was about 2 eV wider than the measured one, and in 44 magnetic insulators of 3d metals it missed by 0.7 eV on average."}, "notes": ["Whether the gap is direct is judged in the zone of the magnetic cell, which is twice as large as the crystal's primitive cell and folds its bands.", "Excitations within a partly filled d shell can absorb light far below this gap.", "Spin–orbit coupling, which is left out, may change this gap.", "An atomic sphere holds only a third to three quarters of a 4d or 5d ion's spin.", "The remaining notes are on the crystal's structure and ground state.", "The magnetic orders were compared without spin–orbit coupling, which is strong on Os, and can change which is lowest.", "r²SCAN can choose the wrong magnetic order, or give one to a crystal that really has none."], "caution": "The crystal's structure or ground state is in some doubt; see the notes after the results.", "values": {"band_gap_eV": 2.56, "gap_type": "indirect, but nearly direct", "least_direct_gap_eV": 2.58, "band_gap_with_spin_orbit_eV": null, "sizes_of_the_largest_moments_within_atomic_spheres_μB": {"Os": 0.78, "O": 0.18}}, "structure": {"cell": {"a": 11.155, "b": 5.653, "c": 7.565, "beta": 130.4}, "sites": [["K", "4c", 0.1206, 0, 0.8314], ["K", "4c", 0.1943, 0.5343, 0.6033], ["Os", "2a", 0, 0.4833, 0], ["O", "2a", 0, 0.1642, 0], ["O", "4c", 0.0739, 0.493, 0.8235], ["O", "4c", 0.1838, 0.6216, 0.2456]], "relaxed_in": "r²SCAN", "starting_structure": "a calculated one from the Alexandria database"}, "ground_state": {"method": "r²SCAN", "program": "dft", "energy_above_hull_meV_per_atom": 24, "band_gap_eV": 1.32, "band_gap_with_spin_orbit_eV": 1.04, "magnetic_order": "antiferromagnetic"}, "notes_on_the_results": {"notes": ["HSE06 with spin–orbit coupling isn't set up here for magnets. The change that the coupling makes in r²SCAN would leave a gap of 2.28 eV, but what it does to this partly filled shell there needn't hold in HSE06.", "The remaining notes are on the crystal's structure and ground state.", "The crystal's relaxation began in space group I4 with 10 atoms in the primitive cell, and didn't keep that symmetry.", "The crystal lies 24 meV per atom above another structure of this formula, one built by analogy with a form of K₄MoO₅, in space group P-1."]}, "run_times": {"this_property": ["HSE06 single point with band energies (20 atoms, 24 k-points, bands at 4 k-points, spin-polarised): 67 s on 16 vCPUs (Intel Xeon)."]}}